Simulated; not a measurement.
{"formula": "V2C", "space_group": "Pbcn", "property": "relaxed structure and ground state", "method": {"name": "BLYP", "program": "dft", "in_general": "The crystal is relaxed with density functional theory in a plane-wave PAW code, using BLYP, a GGA functional, with spin. DFT starts from a learned potential's guess (PET-MAD or PET-OMat) where that lies near the starting structure, and from the starting structure too where the guess goes far. A few collinear magnetic orders are tried wherever a moment survives, and the relaxation keeps the starting symmetry unless such an order lowers it. All this is at 0 K, for perfectly ordered crystals, without zero-point energy, spin–orbit coupling, a Hubbard U or long-range dispersion forces."}, "structure": {"cell": {"a": 4.571, "b": 5.817, "c": 5.091}, "sites": [["V", "8d", 0.2436, 0.116, 0.0761], ["C", "4c", 0, 0.3726, 0.25]], "relaxed_in": "BLYP", "starting_structure": "a measured one from the Crystallography Open Database", "before_relaxation": {"space_group": "Pbcn", "cell": {"a": 4.567, "b": 5.744, "c": 5.026}, "sites": [["V", "8d", 0.247, 0.132, 0.079], ["C", "4c", 0, 0.38, 0.25]]}}, "values": {"volume_Å3_per_atom": 11.28, "density_g_per_cm3": 5.59, "formation_energy_eV_per_atom": -0.444, "band_gap_eV": 0.0, "magnetic_order": "none"}, "measured": ["Measured at an unlisted temperature: a = 4.567 Å, b = 5.744 Å and c = 5.026 Å (Dopovidi Akademii Nauk Ukrains'koi RSR, Seriya A: Fiziko-Matematichni Ta Tekhnichni Nauki 41, 387, 1979; COD 1533881). The relaxed volume is 2.7% larger. In the measured cell, the relaxed fractional coordinates put every atom within 0.10 Å of its measured place."], "notes_on_the_results": {"notes": ["Relaxed V₂C: space group Pbcn, 12 atoms in the primitive cell, 11.28 Å³ per atom, 5.59 g/cm³", "Neighbours: V has 3 C (1 at 2.03, 1 at 2.04 and 1 at 2.06 Å) and 12 V at 2.72 to 2.99 Å. C has 6 V (2 at 2.03, 2 at 2.04 and 2 at 2.06 Å) [CV₆ octahedron, angles 87 to 94°].", "Formation energy: −0.444 eV per atom, from bcc V (space group Im-3m) and graphite (space group P6_3/mmc).", "Magnetism: no moments. No lower state came from starting with parallel or opposed spins.", "Band gap (BLYP): none, so it is a metal. The density of states at the Fermi level, averaged over about 0.1 eV, is 0.58 per eV per atom."]}, "run_times": {"this_calculation": ["BLYP single point, 11 runs (12 atoms): from 6 s (240 k-points, light settings) to 38 s (240 k-points, spin-polarised, light settings) on 4 vCPUs (AMD EPYC), summing to 3.7 min.", "BLYP relaxation (12 atoms, 300 k-points, 7 steps): 6 s on 16 vCPUs (AMD EPYC).", "BLYP single point with band energies (12 atoms, 336 k-points, bands at 270 k-points): 6 s on 16 vCPUs (AMD EPYC).", "Together these used 18 vCPU-minutes."]}}